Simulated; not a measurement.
{"formula": "KY(CN2)2", "space_group": "Pbcn", "property": "refractive index and optical absorption", "method": {"name": "r²SCAN by independent particles, moved to HSE06's gap, without excitons, local fields, phonons or spin–orbit coupling", "program": "dft", "known_error": "In our tests on 54 crystals with direct gaps over 1.2 eV, it missed the refractive index measured below the gap by 3% on average, while Abbe numbers were about a quarter too high, and absorption near the edge was often only half the measured."}, "notes": ["Local fields, which are strong in a molecule or a molecular ion, would lower the index most along its bonds, and can halve the birefringence.", "Coordinates of k are in the reciprocal axes of the conventional cell.", "The remaining notes are on the crystal's structure and ground state.", "The gap in r²SCAN is typically 20 to 30% too narrow, by our tests."], "values": {"refractive_index_at_long_wavelengths": 1.85, "electronic_permittivity": 3.42, "refractive_index_at_589_nm": 1.9, "refractive_index_at_589_nm_by_polarisation": {"along a": 2.24, "along b": 1.72, "along c": 1.68}, "birefringence_at_long_wavelengths": 0.504, "birefringence_at_589_nm": 0.556, "abbe_number": 25, "onset_of_direct_absorption_at_1_per_μm_eV": 5.2, "onset_above_band_gap_eV": 0.1, "onset_of_direct_absorption_at_10_per_μm_eV": 5.29, "direct_absorption_at_589_nm_per_μm": 0, "efficiency_of_an_ideal_solar_cell_0.5_μm_thick_by_direct_absorption_percent": 0.0}, "structure": {"cell": {"a": 9.816, "b": 8.108, "c": 6.503}, "sites": [["K", "4c", 0, 0.1172, 0.25], ["Y", "4c", 0, 0.6151, 0.25], ["C", "8d", 0.2415, 0.366, 0.0968], ["N", "8d", 0.1229, 0.4099, 0.0623], ["N", "8d", 0.1421, 0.1762, 0.6305]], "relaxed_in": "r²SCAN", "starting_structure": "a guess, made by putting other elements into another crystal's structure, and relaxing or resizing it with learned potentials"}, "ground_state": {"method": "r²SCAN", "program": "dft", "energy_above_hull_meV_per_atom": 0, "magnetic_order": "none"}, "notes_on_the_results": {"notes": ["Every transition is moved up by 0.80 eV, which makes the least direct gap 5.15 eV, as in HSE06. The band gap in HSE06 is 5.11 eV, and without phonons nothing is absorbed between the two.", "The transition across r²SCAN's least direct gap, at a point near k = (0, 0, 0.07), is forbidden or nearly so: its Kane energy 2|p|²/m is under 0.01 eV. The first transition at that point whose mean Kane energy is 1 eV or more lies 0.37 eV higher.", "Some polarisation reaches 1 per μm at 5.19 eV, and at 5.29 eV all of them do, a spread of 0.10 eV. By axis, it is first reached at 5.19 eV along a, 5.24 eV along b and 5.29 eV along c.", "Up to 12 eV, the mean ε₂, smoothed by 0.1 eV, has peaks of 6.6 at 5.7 eV and 3.2 at 7.6 eV.", "The onsets share the error of HSE06's gap. In our tests on crystals other than halides to which it gave 4 to 6 eV, HSE06 missed 14 measured band gaps by 0.4 eV on average, nearly always too narrow, and 28 edges of absorption by as much, either way."]}, "run_times": {"this_property": ["HSE06 single point with band energies (32 atoms, 12 k-points, bands at 12 k-points): 29 s on 16 vCPUs (Intel Xeon).", "r²SCAN single point with independent-particle optics (32 atoms, 36 k-points, 18-point k-mesh for the optics, 222 bands, k·p interpolation between the k-points): 2.1 min on 4 vCPUs (Intel Xeon).", "r²SCAN single point with independent-particle optics (32 atoms, 36 k-points, 1 k-point for the optics, 79 empty bands): 41 s on 4 vCPUs (Intel Xeon).", "Together these used 19 vCPU-minutes."]}}